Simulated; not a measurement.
{"formula": "LiEu(SO4)2", "space_group": "P-4n2", "property": "lattice thermal conductivity", "of": {"temperature_K": 300}, "method": {"name": "harmonic phonons by finite displacements in r²SCAN", "program": "Our DFT code for the forces and phonopy 4.13 for the interpolation, with our own scripts for the force constants and sums", "known_error": "In our tests of r²SCAN, 11 of 136 crystals with a measured structure had an imaginary mode, and in 7 crystals whose lowest mode was at 20i to 73i cm⁻¹, VASP's lay within 9 cm⁻¹ of it."}, "notes": ["The remaining notes are on the crystal's structure and ground state.", "r²SCAN puts Eu's filled 4f levels too high, which narrows the gap of a compound of divalent Eu or closes it, and its volume can be 5% too small. It also binds trivalent Eu too weakly, by about 0.6 eV for each Eu atom beyond its usual error, in our test against measurement.", "Beside the open 4f shell of trivalent Ce, Eu or Yb, the gap in r²SCAN usually opens at the 4f levels, and was 4 to 8 times too narrow in our tests on five oxides.", "r²SCAN can choose the wrong magnetic order, or give one to a crystal that really has none."], "caution": "Some of these results are doubtful; see the notes after them.", "values": {"conductivity_W_per_m_K": null}, "structure": {"cell": {"a": 7.599, "c": 6.142}, "sites": [["Li", "2c", 0, 0.5, 0.25], ["Eu", "2d", 0, 0.5, 0.75], ["S", "4f", 0.2214, 0.2786, 0.25], ["O", "8i", 0.0949, 0.798, 0.678], ["O", "8i", 0.097, 0.3248, 0.0702]], "relaxed_in": "r²SCAN", "starting_structure": "a measured one from the Crystallography Open Database"}, "ground_state": {"method": "r²SCAN", "program": "our DFT code", "energy_above_hull_meV_per_atom": 128, "magnetic_order": "ferromagnetic", "kind_of_order_is_decided_in_this_method": false}, "notes_on_the_results": {"notes": ["No conductivity was calculated, since the Boltzmann equation needs every phonon to be real.", "There are imaginary modes at 6 of the 6 wavevectors that were calculated. The lowest calculated mode is 130i cm⁻¹ at M. It has 73% of its kinetic energy on Li and 23% on O, and moves the atoms mostly perpendicular to c. Li moves furthest. So the crystal would distort at 0 K, unless zero-point motion prevents it. Heat can make such a structure stable, which harmonic phonons can't show.", "The remaining notes are on the crystal's structure and ground state.", "Its volume ends 9% larger than in the measured structure from which it began, which is beyond the usual error.", "The crystal's relaxation began in space group Pnn2 with 24 atoms in the primitive cell, and ended within 0.03 Å of the higher symmetry of space group P-4n2.", "Its Eu has a moment of about 6 μB, which marks it as trivalent, or nearly so. The real trivalent ion has no moment in its ground state, since its orbital moment, which is left out here, cancels its spin. r²SCAN also puts its one empty majority-spin 4f level at or just above the Fermi level, which closes any real gap or makes it far too narrow.", "The magnetic order is undecided, since the lowest states are too close to rank with confidence.", "The gap depends on the order: in r²SCAN and on the same k-points, another state, with opposed spins and no net moment, has a gap that is 0.06 eV wider."]}, "run_times": {"this_property": ["Our DFT code, r²SCAN single point, 87 runs (spin-polarised): from 40 s (24 atoms, 192 k-points) to 6.0 min (48 atoms, 96 k-points) on 16 vCPUs, summing to 3.7 h.", "Our DFT code, PBEsol+U single point, 4 runs (24 atoms, spin-polarised): from 12 s (3×3×3 k-mesh, light settings) to 27 s (36 k-points) on 4 vCPUs (AMD EPYC), summing to 82 s.", "Our DFT code, PBEsol+U search for the lowest filling of the orbitals, 2 runs (24 atoms, 8 k-points, spin-polarised, light settings): 11 to 43 s each on 4 vCPUs (AMD EPYC).", "Our DFT code, PBEsol+U relaxation, 2 runs (24 atoms, spin-polarised): 27 s (120 k-points, 2 steps) and 33 s (36 k-points, 8 steps) on 16 vCPUs (AMD EPYC).", "Our DFT code, PBEsol+U single point with band energies, 3 runs (24 atoms, 120 k-points, spin-polarised): from 25 s (bands at 7 k-points) to 40 s (bands at 57 k-points) on 16 vCPUs (AMD EPYC), summing to 92 s.", "Our DFT code, PBEsol+U DFPT permittivity and Born charges with their ground state (24 atoms, 48 k-points, 192-point k-mesh for the field's response in a reduced basis, spin-polarised): 5.3 min on 16 vCPUs (AMD EPYC).", "phonopy, phonon spectrum and thermal properties from given force constants (24 atoms): 4 s on 4 vCPUs (AMD EPYC).", "phonopy, phonon density of states from given force constants (24 atoms): 2 s on 4 vCPUs (AMD EPYC).", "Together these used 62 vCPU-hours."]}}